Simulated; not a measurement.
{"formula": "Zr2VZnN", "space_group": "P4/mmm", "property": "relaxed structure and formation energy", "method": {"name": "r²SCAN", "program": "dft", "known_error": "On magnetic metals in our tests, it missed measured formation enthalpies by 0.08 eV per atom and volumes by 2% on average. Its competing phases and elements may have used any of our builds. Put on one zero, their energies agreed within 0.13 meV per atom in nine of ten, but about one magnetic run in fifty ended in another state."}, "notes": ["A learned potential took the relaxation's first steps, and DFT finished it. No distortion of lower symmetry was looked for, except any that an order of spins or orbitals brings, so the crystal may be unstable against one.", "The hull is built from a list of measured and predicted phases of these elements, in the same method. Most of those were relaxed by a learned potential and then loosely by DFT, which in a few left the potential's cell as it was.", "In our tests the cohesive energies of 22 transition metals missed by 0.4 eV per atom on average, and a compound carries its elements' errors in proportion.", "The states at the Fermi level are averaged over about 0.1 eV.", "Our list of phases has no other structure of this formula, so none was compared."], "caution": "Some of these results are doubtful; see the notes after them.", "structure": {"cell": {"a": 4.486, "c": 3.902}, "sites": [["Zr", "2e", 0, 0.5, 0.5], ["V", "1a", 0, 0, 0], ["Zn", "1c", 0.5, 0.5, 0], ["N", "1b", 0, 0, 0.5]], "relaxed_in": "r²SCAN", "before_relaxation": {"source": "a calculated one from the Alexandria database", "space_group": "P4/mmm", "cell": {"a": 4.55, "c": 3.832}, "sites": [["Zr", "2e", 0, 0.5, 0.5], ["V", "1a", 0, 0, 0], ["Zn", "1c", 0.5, 0.5, 0], ["N", "1b", 0, 0, 0.5]]}}, "values": {"formation_energy_eV_per_atom": -0.896, "energy_above_hull_meV_per_atom": 45, "cohesive_energy_eV_per_atom": 5.36, "band_gap_eV": 0.0, "states_at_fermi_level_per_eV_per_atom": 0.16, "unenhanced_sommerfeld_coefficient_mJ_per_K2_per_mol_of_atoms": 0.37, "density_g_per_cm3": 6.61, "volume_Å3_per_atom": 15.71, "magnetic_order": "antiferromagnetic", "kind_of_order_is_decided_in_this_method": true, "net_moment_μB_per_formula_unit": 0.0, "dimensions_of_bonding": 3, "is_polar": false, "nearest_neighbours_Å": {"V–N": 1.95, "Zr–N": 2.24, "Zr–Zn": 2.97}, "neighbours": {"Zr": "2 N at 2.24 Å (180° apart), 4 V at 2.97 Å, 4 Zn at 2.97 Å and 4 Zr at 3.17 Å", "V": "2 N at 1.95 Å (180° apart), 8 Zr at 2.97 Å and 4 Zn at 3.17 Å", "Zn": "8 Zr at 2.97 Å and 4 V at 3.17 Å [cuboctahedron]", "N": "2 V at 1.95 Å (180° apart) and 4 Zr at 2.24 Å [NV₂Zr₄ octahedron]"}, "shortest_distances_of_other_pairs_Å": {"V–V": 3.9, "Zn–Zn": 3.9}, "lowest_mixture_of_other_formulas": [{"formula": "Zr3Zn3N", "space_group": "Fd-3m", "share_of_atoms": 0.35, "formation_energy_eV_per_atom": -0.849, "structure_is_from": "the Materials Project"}, {"formula": "Zr3ZnN", "space_group": "Cmcm", "share_of_atoms": 0.25, "formation_energy_eV_per_atom": -1.012, "structure_is_from": "the Materials Project"}, {"formula": "ZrN", "space_group": "P6_3/mmc", "share_of_atoms": 0.2, "formation_energy_eV_per_atom": -1.953, "structure_is_from": "our own calculations"}, {"formula": "V", "share_of_atoms": 0.2}], "energy_above_that_mixture_meV_per_atom": 45}, "notes_on_the_results": {"notes": ["The formation energy is relative to ω-Zr (lower in r²SCAN than its usual form), bcc V, hcp Zn and N₂ molecules.", "The ZrN in the mixture lies 16 meV per atom below a measured form, which is in space group Fm-3m (COD 1538058).", "Only some starts reach its moments, and DFT often gives such a metal moments that the real one lacks, so this one's may not be real.", "It has no gap, as the valence and conduction bands overlap, by at least 0.22 eV.", "Its bands, in r²SCAN, touch or overlap only slightly, and that functional can close a real gap."]}, "run_times": {"relaxation_and_ground_state": ["The learned potential PET-OMat, first guess at the structure, which DFT may not use (5 atoms): 8 s on 4 vCPUs (AMD EPYC).", "r²SCAN single point, 17 runs: from 8 s (5 atoms, 384 k-points, light settings) to 36 s (10 atoms, 192 k-points, spin-polarised, light settings) on 4 vCPUs (Intel Xeon), summing to 4.6 min.", "r²SCAN single point, 2 runs (spin-polarised): 10 s (10 atoms, 576 k-points) and 11 s (20 atoms, 96 k-points, light settings) on 16 vCPUs.", "r²SCAN relaxation, 3 runs (5 atoms, 490 k-points): from 10 s (5 steps) to 37 s (spin-polarised, 5 steps) on 4 vCPUs (Intel Xeon), summing to 77 s.", "r²SCAN relaxation (10 atoms, 256 k-points, spin-polarised, 5 steps): 11 s on 16 vCPUs (AMD EPYC).", "r²SCAN single point with band energies, 4 runs (10 atoms, 576 k-points, spin-polarised): from 9 s (bands at 10 k-points) to 27 s (bands at 418 k-points) on 16 vCPUs, summing to 72 s.", "Together these used 52 vCPU-minutes."]}}